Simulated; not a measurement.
{"formula": "KNpGeO5", "space_group": "C2/c", "property": "altermagnetism and spin splitting", "method": {"name": "r²SCAN+U (U = 1 eV on Np)", "program": "dft", "known_error": "Its classing of a given order agreed with a second analysis for all 137 antiferromagnets in our tests, so it is as sure as the calculated order and structure."}, "notes": ["These values belong to the calculated collinear order, which may well not be the real one, and another order would have others.", "The values leave out spin–orbit coupling.", "The remaining notes are on the crystal's structure and ground state.", "The moments on neptunium are the spins alone, without the orbital moment, which opposes the spin and is usually as large or larger. The real moments on neptunium, and their order, may be quite different, or they may vanish.", "With spin–orbit coupling a gap in r²SCAN+U is usually too narrow, so it needn't be nearer the real one than the gap without.", "r²SCAN+U can choose the wrong magnetic order, or give one to a crystal that really has none."], "caution": "Some of these results are doubtful; see the notes after them.", "values": {"is_altermagnet": false, "largest_spin_moment_within_a_sphere_μB": 1.82, "best_other_order_less_best_altermagnet_meV_per_magnetic_atom": -0.3}, "structure": {"cell": {"a": 7.264, "b": 9.682, "c": 7.875, "beta": 114.77}, "sites": [["K", "4e", 0, 0.3342, 0.25], ["Np", "4a", 0, 0, 0], ["Ge", "4e", 0, 0.6872, 0.25], ["O", "4e", 0, 0.0658, 0.25], ["O", "8f", 0.0898, 0.2088, 0.6174], ["O", "8f", 0.1924, 0.4245, 0.899]], "relaxed_in": "r²SCAN+U (U = 1 eV on Np)", "starting_structure": "a calculated one from the Alexandria database"}, "ground_state": {"method": "r²SCAN+U", "program": "dft", "energy_above_hull_meV_per_atom": 47, "magnetic_order": "antiferromagnetic"}, "notes_on_the_results": {"notes": ["In the calculated order, spins are opposed in all of the Np–Np pairs at 3.94 Å. The real crystal's pattern can be another.", "It isn't an altermagnet, since a translation takes one spin's atoms to the other's, which makes the two spins' bands the same at every k-point. Of the orders that were searched, the best altermagnet lies within 0.5 meV per Np of it, which is too close to rank. That compares the best order of each sort on the structure and k-points of the search's rougher runs, and so leaves out what each gains by relaxing.", "The remaining notes are on the crystal's structure and ground state.", "The ground state's band edges weren't searched for again with spin–orbit coupling, so its gap with that may be too wide."]}}